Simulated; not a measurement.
{"step": "Ti(NH2)Cl4* + H* → Ti(NH2)Cl3* + HCl*", "face": "TiN(100)", "about": "Part of a network of reactions for the thermal atomic layer deposition of TiN on itself. The slab was cut from the crystal at rev-vdW-DF2's lattice (a = 4.230 Å), and is 6.4 Å thick, with its lowest 50% of atoms held and N and Ti outermost. In rev-vdW-DF2 it had the lowest surface energy of 6 endings with the film's own formula, of 6 low-index faces that aren't polar, each in its smallest cell. In rev-vdW-DF2's tests of this slab with Cl, CO and an adatom, a finer k-mesh than the energies' moved an energy of adsorption by up to 0.03 eV (1.4%), a wider cell (where the site was the same) by 0.010 eV (0.5%), and more held layers by 0.12 eV (6.2%), where the percentages are of those energies' mean size. Its low work function can bring the program's warning of density in the vacuum, but 7.5 Å more vacuum moved the energies of NH₃, NH₂ and Br by under 0.001 eV (0.1% of their binding). Vibrations are taken on a rigid slab, so by the reduced mass the stretch of a bond to one of its N, other than H's, can be a quarter or more too low.", "method": "Plane-wave PAW DFT in our DFT code. rev-vdW-DF2 made the structures and vibrations, from starts that learned potentials proposed, and r²SCAN+rVV10, optB88-vdW and RPBE are single points on those structures. optB88-vdW is close kin to rev-vdW-DF2, so their agreement shows little, and RPBE has no dispersion, so it binds large fragments too weakly. A star marks what is adsorbed. Each fragment is alone in its cell on a clean face, where a film that grows is crowded and rough. Energies are electronic, with no zero-point energy unless they say so. The slab is Ti48N48, with its lowest 48 atoms held, in a cell of 1.07 nm² by 25 Å, with a dipole correction. Its k-mesh is 2×2 shifted for structures and 3×3 for energies, which are extrapolated from a Gaussian smearing of 0.2 eV. Each energy had a search for lower electronic states. rev-vdW-DF2's also tested for a magnet, and the other methods have spin only where it found one. Wavenumbers are with the slab held still, so by the reduced mass the stretch of a bond to one of its atoms is too low, by up to about half where that atom is much the lighter. Reactants and products are each at their lowest found, and apart, from runs that aren't among those timed here. Atoms count as bonded within 1.22 times the sum of their covalent radii plus 0.1 Å, and hollows of different stacking aren't told apart.", "search": "The learned potential PET-MAD began 36 scans and 80 guesses with the bonds half made, and refined the lowest. DFT tried 1 of the lowest paths, and a lower one may exist. Moves between sites and conformers are taken to be faster than the step. One calculator jumped between all these structures, which is the likely cause of any warning on its trajectory's energy.", "known_errors": ["Against 15 barriers of small molecules on Ru, Rh, Ir and NiAl, derived from measurements (three are those of functionals that match molecular beams, one of them RPBE), the mean absolute error was 0.41 eV (46% of the mean size) in rev-vdW-DF2, 0.50 (55%) in r²SCAN+rVV10, 0.35 (39%) in optB88-vdW and 0.16 (18%) in RPBE. On average rev-vdW-DF2 put the 7 from the gas 0.56 eV (77%) too low, the 5 splittings on the surface 0.29 eV (31%) too low and the 3 recombinations 0.28 eV (22%) too high. In rev-vdW-DF2, 29 differences between them of over 0.2 eV (0.87 on average) were 58% off, and 86% had the right sign. So rev-vdW-DF2 missed our pass mark (0.2 eV and 25%, with differences under 50% off and 85% right in sign). RPBE met it. Trends between faces are barely tested. No measured case had a halogen, a precursor or a large ligand, or was on Mo or a silicide.", "In all 26 whole reactions that were checked against tabulated enthalpies (of metal halides, carbonyls and RuO₄), all four methods put the way from the gaseous precursor to the film too far uphill, by a mean 1.6 to 1.9 eV a molecule (47% to 57% of the mean size). Their spread doesn't show this error, and how it's shared among the steps is unknown.", "A random 162 steps were searched again on PET-MAD alone, about three times as hard and from another seed. In rev-vdW-DF2 its top was over 0.1 eV lower (about 14% of a typical barrier) in 24, and that much higher in 11. Only 10 of the lower ones were converged saddles that lead to the products, and those were at most 0.5 eV lower.", "As a test of the program alone, VASP made r²SCAN+rVV10 single points on the same structures for 1099 steps of smaller fragments without spin. Its barriers differed from our DFT code's by a mean 0.004 eV (0.6% of their mean size), and by at most 0.03."], "outcome": "On the lowest proposed path DFT couldn't converge this step's saddle, so the barrier is only an estimate, which may be too high or too low. The top is no stationary point: DFT relaxed it with its reacting coordinates held where PET-MAD's path was highest, and with springs on any other bond within the adsorbate that was about to part. ", "in_rev-vdW-DF2": {"apart": {"Ti(NH2)Cl4*": "Ti to 1 N and 4 Ti; Cl to 1 Ti (×3); N to 1 Ti", "H*": "H to 1 Ti", "Ti(NH2)Cl3*": "Ti to 1 N and 4 Ti; Cl to 1 Ti (×3); N to 1 Ti"}, "at_the_top": {"bonds_to_the_slab_Å": {"Ti1–N(s)": [2.08], "Ti1–Ti(s)": [3.04, 3.05, 3.15, 3.23], "Cl2–Ti(s)": [2.5], "Cl3–Ti(s)": [2.47], "N6–Ti(s)": [2.11]}, "own_bonds_Å": {"Ti1–Cl2": 2.31, "Ti1–Cl3": 2.43, "Ti1–Cl4": 2.29, "Ti1–N6": 2.08, "N6–H7": 1.02, "N6–H8": 1.02, "Cl5–H9": 1.39}, "bader_charge_e": -0.72, "bader_charges_e": {"Ti1": 1.8, "Cl2": -0.61, "Cl3": -0.66, "Cl4": -0.59, "Cl5": -0.48, "N6": -1.24, "H7": 0.35, "H8": 0.36, "H9": 0.36}, "work_function_eV": {"clean": 3.17, "with_it": 4.84}, "d_band_centre_of_the_bonded_atoms_when_clean_eV": 0.79, "largest_move_of_a_slab_atom_Å": 0.18, "wavenumbers_cm-1": "75i 30i 57 71 83 85 92 125 154 164 182 199 228 272 340 376 415 487 491 610 636 673 727 1482 1533 3356 3432", "structure_Å": "Ti1 0.00 0.00 2.21; Cl2 -0.43 2.26 2.47; Cl3 -2.34 -0.64 2.44; Cl4 0.27 -0.77 4.35; Cl5 1.51 -3.43 2.66; N6 2.06 0.31 2.13; H7 2.31 1.17 2.62; H8 2.55 -0.45 2.61; H9 1.08 -4.00 1.47; Ti(s) -2.16 -0.52 -0.02; Ti(s) 0.40 -2.21 -0.11; Ti(s) -0.45 2.03 -0.03; Ti(s) 2.09 0.33 0.02; N(s) -0.04 -0.10 0.13"}}, "notes": ["HCl* has no energy, as it relaxed to Cl* + H*."], "run_times": ["a search for a fragment's poses with the learned potential PET-MAD (104 atoms): 506 s on 16 vCPUs (AMD EPYC).", "a search for a step's saddles with the learned potential PET-MAD (105 atoms): 3,924 s on 16 vCPUs (Intel Xeon).", "rev-vdW-DF2 search for a saddle and its ends in our DFT code, with the learned potential PET-MAD choosing the steps (105 atoms): 2,885 s on 16 vCPUs (AMD EPYC).", "rev-vdW-DF2 relaxation of a slab in our DFT code (96 atoms): 72 s on 16 vCPUs (Intel Xeon).", "rev-vdW-DF2 single point on a slab in our DFT code, with a search for lower electronic states, 3 runs (96 to 105 atoms): 53 to 722 s each on 16 vCPUs (AMD EPYC, Intel Xeon).", "r²SCAN+rVV10 single point on a slab in our DFT code, with a search for lower electronic states, 2 runs (96 to 105 atoms): 141 to 195 s each on 16 vCPUs (AMD EPYC).", "optB88-vdW single point on a slab in our DFT code, with a search for lower electronic states, 2 runs (96 to 105 atoms): 53 to 110 s each on 16 vCPUs (AMD EPYC, Intel Xeon).", "RPBE single point on a slab in our DFT code, with a search for lower electronic states, 2 runs (96 to 105 atoms): 125 to 150 s each on 16 vCPUs (Intel Xeon).", "rev-vdW-DF2 force constants of an adsorbate by finite differences in our DFT code, 2 runs (105 atoms): 386 to 825 s each on 16 vCPUs (AMD EPYC, Intel Xeon)."]}